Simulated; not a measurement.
{"material": "amorphous Sb₂₄Ga₁₉Se₅₀S₇", "family": "selector and phase-change alloys", "design": {"base": "Se", "second": "Ga", "second_percent": 19, "third": "Sb", "third_percent": 24, "fourth": "S", "fourth_percent": 7}, "nominal_atomic_percent": {"Ga": 19.0, "S": 7.0, "Sb": 24.0, "Se": 50.0}, "method": "One cell of this glass, which learned potentials quenched from the melt and DFT then relaxed. One cell's values scatter about the glass's. The melts were cooled under a load, which was chosen to bring six trial glasses near their measured densities. So fast a quench leaves more disorder than a real glass has, and the composition may really crystallise or unmix. VASP then calculated the cells in r²SCAN+rVV10 at one k-point, without spin. A cell counts as relaxed if no force is over 0.15 eV/Å. A learned potential proposes how the ions follow a strain or a field, and directions in which it slides are pinned. That can leave one cell's modulus a fifth too high. The moduli are Voigt's averages, an upper bound. Neighbours are counted within 0.4 Å of the sum of their covalent radii but not across four-membered rings, and their means are over the atoms. The mean bond length averages each kind of bond's median. The formation energy is from the elements' crystals and molecules, whose runs had their own cutoff and k-meshes, with no correction. The electrons' responses are plain r²SCAN's. The spectrum is of independent electrons on a finer mesh, with the empty bands raised by HSE06's shift. Tauc's line is fitted where α is 100,000 to 400,000 per cm. The index is at 1550 nm, from that spectrum alone. The index leaves out the defects' absorption, below the Tauc gap or under 0.25 eV in r²SCAN. A nearly gapless cell's index can be a fifth from the others'.", "check_against_measurements": {"summary": "Against measurements on chalcogenide films and glasses, this method's mean error, and its root-mean-square error in a change, were: density 3% low and 4% (32 cases, and 1 with no value); Young's modulus 14% low and 20% (32 cases); index 7% high and 11% (18 cases); dielectric constant κ 4% high and 24% (8 cases, and 2 with no value); Tauc gap 22% low and 29% (27 cases). Over amorphous materials of all sorts, they were 1% high and 2% for 50 bond lengths, and 1% high and 13% for 53 coordination numbers. Between like materials the Tauc gap did no better than predicting no change. There were too few cases to judge dielectric constant κ. No formation energy or thermal conductivity was compared.", "properties": {"density": {"bar": "met", "least_change_taken_as_resolved": "10%"}, "Young's modulus": {"bar": "missed, with an error in a change of 20%, against a bar of 13% and 44% for predicting no change", "least_change_taken_as_resolved": "22%"}, "refractive index": {"bar": "missed, with an error in a change of 11%, against a bar of 3.5% and 22% for predicting no change", "least_change_taken_as_resolved": "13%"}, "mean bond length": {"bar": "missed, with an error in a change of 2.7% among films, against a bar of 2% and 22% for predicting no change", "least_change_taken_as_resolved": "4%"}, "mean coordination number": {"bar": "missed, with an error in a change of 13% (15% among films), against a bar of 10% and 69% for predicting no change", "least_change_taken_as_resolved": "17%"}}, "failed": {"Tauc gap, between like materials": "an error in a change of 29%, against a bar of 9% and 24% for predicting no change"}}, "atoms_in_the_cell": {"Ga": 19, "S": 7, "Sb": 25, "Se": 51}, "density_g_per_cm3": 4.883, "youngs_modulus_gpa": 25.964, "mean_coordination": 2.863, "mean_bond_length_angstrom": 2.533, "formation_energy_ev_per_atom": -0.376, "bulk_modulus_gpa": 18.11, "shear_modulus_gpa": 10.295, "failures": [], "structure_from_the_learned_potential": {"cubic_cell_side_angstrom": 14.135, "positions_angstrom": {"Ga": [[12.155, 1.309, 11.098], [0.266, 11.069, 1.043], [12.315, 1.57, 7.221], [10.357, 13.289, 6.244], [11.675, 12.443, 13.28], [7.373, 7.788, 5.94], [5.1, 8.571, 3.579], [0.61, 12.957, 11.695], [7.166, 13.092, 8.319], [8.453, 10.624, 4.104], [13.791, 9.587, 12.006], [9.582, 10.197, 7.655], [12.423, 4.478, 9.574], [11.05, 8.226, 5.312], [6.124, 1.607, 7.14], [13.964, 13.007, 5.266], [2.204, 4.139, 0.694], [0.324, 5.989, 12.24], [9.79, 0.715, 13.176]], "S": [[1.069, 9.579, 13.731], [12.586, 13.4, 7.067], [10.819, 13.59, 11.44], [14.097, 4.038, 11.095], [7.747, 10.088, 6.223], [4.691, 0.015, 3.081], [3.98, 9.213, 5.432]], "Sb": [[8.337, 6.855, 9.074], [3.064, 13.946, 1.273], [6.876, 3.488, 3.654], [4.724, 4.878, 7.587], [3.727, 2.752, 11.696], [10.218, 1.549, 3.393], [5.513, 6.092, 12.911], [0.328, 3.048, 6.667], [11.337, 4.662, 5.27], [9.155, 5.799, 0.04], [2.992, 9.062, 11.22], [1.909, 11.906, 8.967], [7.375, 11.558, 11.793], [10.988, 9.01, 1.023], [2.156, 7.532, 5.599], [6.948, 9.095, 0.793], [13.089, 4.596, 1.655], [4.822, 0.383, 10.384], [1.947, 3.375, 9.468], [1.497, 7.774, 2.729], [9.512, 4.204, 11.796], [4.103, 2.379, 3.632], [3.0, 11.862, 4.833], [1.102, 1.196, 2.98], [6.023, 13.881, 12.953]], "Se": [[9.614, 8.609, 3.407], [7.711, 1.102, 3.096], [2.581, 5.752, 8.917], [9.214, 9.142, 9.749], [0.303, 2.66, 0.418], [3.82, 2.315, 7.383], [6.22, 13.555, 6.204], [1.86, 0.174, 5.459], [2.945, 9.614, 8.676], [7.717, 1.709, 12.964], [7.18, 1.243, 9.344], [9.458, 6.698, 6.601], [1.34, 5.133, 2.77], [0.26, 0.837, 10.536], [7.214, 3.578, 6.267], [3.571, 5.379, 5.262], [11.044, 6.036, 10.701], [9.852, 4.164, 3.101], [13.245, 13.605, 3.082], [13.344, 5.268, 7.528], [5.77, 4.195, 11.077], [11.104, 2.424, 9.233], [13.72, 11.311, 10.198], [11.757, 9.897, 6.752], [4.154, 2.811, 1.034], [6.708, 6.88, 3.907], [11.347, 2.668, 13.007], [11.514, 10.12, 12.574], [3.843, 7.85, 1.7], [8.962, 10.665, 0.579], [12.834, 6.385, 13.936], [0.778, 10.843, 5.715], [2.893, 12.371, 11.414], [6.27, 10.685, 2.936], [10.364, 13.468, 0.838], [0.383, 7.761, 10.622], [13.105, 2.975, 4.346], [7.86, 7.275, 12.387], [4.927, 7.581, 10.729], [5.492, 10.447, 13.256], [12.572, 10.5, 2.429], [2.493, 5.787, 13.178], [5.996, 11.455, 9.601], [7.006, 4.652, 0.728], [13.923, 13.164, 13.915], [12.599, 6.715, 4.282], [9.539, 12.542, 8.364], [6.049, 7.582, 7.876], [10.054, 1.595, 6.101], [9.958, 12.478, 4.084], [2.462, 11.465, 2.201]]}}, "structure_relaxed_by_dft": {"cubic_cell_side_angstrom": 14.312, "positions_angstrom": {"Ga": [[12.514, 1.296, 11.307], [0.306, 11.186, 1.108], [12.488, 1.522, 7.296], [10.46, 13.451, 6.36], [11.924, 12.574, 13.504], [7.48, 7.874, 5.972], [5.221, 8.725, 3.598], [0.744, 13.08, 11.975], [7.175, 13.315, 8.359], [8.534, 10.809, 4.173], [14.087, 9.735, 12.239], [9.571, 10.338, 7.782], [12.553, 4.497, 9.671], [11.124, 8.375, 5.452], [6.174, 1.687, 7.093], [14.093, 13.112, 5.368], [2.115, 4.207, 0.734], [0.369, 6.047, 12.365], [10.013, 0.644, 13.207]], "S": [[1.206, 9.746, 13.962], [12.698, 13.513, 7.172], [11.227, 13.702, 11.578], [0.011, 4.144, 11.11], [7.788, 10.205, 6.272], [4.58, 0.175, 3.25], [4.022, 9.363, 5.441]], "Sb": [[8.339, 6.978, 9.209], [3.029, 14.232, 1.374], [7.084, 3.656, 3.584], [4.799, 4.945, 7.56], [3.664, 2.752, 11.76], [10.29, 1.503, 3.497], [5.535, 6.098, 13.12], [0.254, 3.079, 6.68], [11.415, 4.776, 5.408], [9.233, 5.759, 0.08], [3.102, 9.079, 11.404], [2.088, 12.005, 9.218], [7.416, 11.824, 11.878], [11.2, 9.099, 1.08], [2.254, 7.624, 5.632], [7.093, 9.195, 0.718], [13.19, 4.697, 1.65], [4.812, 0.433, 10.402], [1.94, 3.403, 9.425], [1.555, 7.881, 2.764], [9.676, 4.22, 11.945], [4.119, 2.587, 3.682], [2.959, 11.966, 4.931], [1.05, 1.226, 3.153], [6.073, 14.173, 12.954]], "Se": [[9.783, 8.848, 3.501], [7.753, 1.168, 3.228], [2.563, 5.781, 8.814], [9.144, 9.284, 9.888], [0.219, 2.699, 0.554], [3.851, 2.41, 7.261], [6.285, 13.77, 6.216], [1.782, 0.141, 5.569], [3.027, 9.676, 8.862], [7.955, 1.632, 12.753], [7.135, 1.317, 9.336], [9.545, 6.816, 6.745], [1.257, 5.245, 2.821], [0.515, 0.917, 11.037], [7.254, 3.726, 6.292], [3.834, 5.613, 5.202], [11.133, 6.063, 10.762], [9.878, 4.172, 3.208], [13.379, 13.834, 3.191], [13.416, 5.269, 7.569], [5.82, 4.102, 11.4], [11.405, 2.325, 9.4], [14.037, 11.486, 10.416], [11.785, 10.042, 6.938], [4.069, 2.862, 1.054], [6.887, 7.032, 3.872], [11.52, 2.679, 13.141], [11.797, 10.221, 12.834], [3.903, 7.99, 1.736], [9.151, 10.694, 0.484], [13.002, 6.402, 14.022], [0.743, 10.929, 5.773], [3.026, 12.443, 11.659], [6.401, 10.817, 2.912], [10.456, 13.6, 0.761], [0.505, 7.899, 10.833], [13.124, 3.074, 4.321], [7.913, 7.275, 12.641], [4.934, 7.445, 10.894], [5.641, 10.601, 13.391], [12.756, 10.63, 2.484], [2.504, 5.826, 13.385], [6.03, 11.671, 9.681], [7.186, 4.383, 0.717], [14.164, 13.286, 14.188], [12.646, 6.83, 4.399], [9.544, 12.712, 8.455], [6.091, 7.643, 7.881], [10.209, 1.601, 6.22], [10.076, 12.678, 4.162], [2.489, 11.713, 2.295]]}}, "run_times": ["melt and quench on a learned NEP in LAMMPS, and an anneal on PET-MAD-S 1.6, 6 runs (98 to 102 atoms): 777 to 1,399 s each on 4 vCPUs (AMD EPYC, Intel Xeon).", "r²SCAN+rVV10 relaxation in VASP, 6 runs (98 to 102 atoms): 633 to 1,966 s each on 16 vCPUs (AMD EPYC).", "r²SCAN response to a field in VASP, 4 runs (98 to 102 atoms): 1,187 to 7,247 s each on 16 vCPUs (AMD EPYC, Intel Xeon).", "r²SCAN+rVV10 force constants in VASP, 4 runs (98 to 102 atoms): 376 to 816 s each on 16 vCPUs (AMD EPYC, Intel Xeon).", "r²SCAN+rVV10 elastic constants in VASP, 6 runs (98 to 102 atoms): 679 to 1,713 s each on 16 vCPUs (AMD EPYC, Intel Xeon).", "HSE06 levels in VASP, 4 runs (98 to 102 atoms): 154 to 292 s each on 16 vCPUs (AMD EPYC, Intel Xeon).", "r²SCAN optical spectrum in VASP, 4 runs (98 to 102 atoms): 424 to 905 s each on 16 vCPUs (AMD EPYC, Intel Xeon)."]}